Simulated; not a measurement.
{"formula": "La2Zn3", "space_group": "Fdd2", "property": "Bader charges", "method": {"name": "r²SCAN, with Bader's analysis of the density", "program": "our DFT code", "known_error": "In our tests on over 100 crystals, our DFT code's and VASP's mean charges of an element differed by 0.01 e in the median, and by about 0.3 e at most, in perchlorates, where our DFT code's match a calculation with all the electrons."}, "notes": ["Sites are numbered by element in the order of the structure's list, and are given only where an element's atoms differ by 0.05 e or more.", "A Bader charge is not an oxidation state: in a salt it's usually smaller, and in an alloy it also counts how the atoms share the space.", "Our own script averages the atoms' charges, and gives any maximum of the density on a bond between two like atoms of a non-metal or metalloid to those atoms.", "Electrons between the atoms, as in an electride, count as an atom's unless the density has a maximum there."], "caution": "The crystal's structure or ground state is in some doubt; see the notes after the results.", "values": {"mean_charges_e": {"La": 1.14, "Zn": -0.76}, "charges_of_unlike_sites_e": {"Zn1": -0.69, "Zn2": -0.79}, "mean_basin_volumes_Å3": {"La": 25.9, "Zn": 22.4}}, "structure": {"cell": {"a": 9.843, "b": 16.199, "c": 5.961}, "sites": [["La", "16b", 0.0848, 0.2032, 0], ["Zn", "8a", 0, 0, 0.2334], ["Zn", "16b", 0.0827, 0.1251, 0.4923]], "relaxed_in": "r²SCAN", "starting_structure": "a guess, made by putting other elements into a known structure and scaling its cell"}, "ground_state": {"method": "r²SCAN", "program": "our DFT code", "energy_above_hull_meV_per_atom": 67, "magnetic_order": "none"}, "notes_on_the_results": {"notes": ["The remaining notes are on the crystal's structure and ground state.", "The crystal's relaxation moved far from the starting structure.", "Another structure of this formula, one from Alexandria in space group Cmcm, lies 33 meV per atom below the crystal."]}, "run_times": {"this_property": ["Our DFT code, r²SCAN single point with Bader charges (10 atoms, 384 k-points): 1.9 min on 4 vCPUs (Intel Xeon)."]}}